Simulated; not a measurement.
{"material": "amorphous SiO₂/largely crystalline HfO₂ with an oxide layer of 75% La and 25% Sn", "family": "dipole layers between amorphous silica and largely crystalline hafnia", "design": {"dopant": "Sn", "codopant": "La", "share": 75}, "added_cations_1e14_per_cm2": {"La": 5.44, "Sn": 1.81}, "method": "Learned potentials made this structure. NEP89 quenched the two films, and PET-MAD relaxed them, and then, with every mass set to 25 u, melted the middle of the stack at 5000 K, held it at 3200 K for 4.5 ps, cooled it to 1400 K in 9 ps and then to 100 K, and relaxed it. r²SCAN at 500 eV (PAW, Γ point, dipole correction) then relaxed it for up to 12 steps, towards 0.12 eV/Å. Atoms tagged 0 stayed where the potentials put them, and those tagged 2 moved as one body. The undoped stacks' and crystalline oxides' values were calculated beforehand in the DFT code, with the same PAW files. A threshold shift is the vacuum step of a blank, which is the same stack with a layer of HfO₂, less this stack's.", "check_against_measurements": "This method missed its check: for six elements, differences between mean shifts were 0.32 V off, where 0.25 was allowed and predicting no change gives 0.44. That supports a large change's direction, and not its size. The other quantities are unchecked. No measured shift was compared for Sn.", "limits": "There is no silicon channel, gate metal or fixed charge, and the layer was put at the interface by hand. The potentials have no explicit long-range electrostatics. PET-MAD's energies favour large dipoles more than r²SCAN's do, so it probably exaggerates differences between layers. The slab's free faces can set its gap. The melt's height is fixed by an assumed volume for each oxide, which the added thickness mostly repeats.", "note": "This is one small glass. Its step scatters from glass to glass by 0.6 to 1.2 V, depending on the layer, so only the mean of many is a prediction. A state's shares are as the DFT code divides it among the atoms, and another division would give other shares.", "zero_of_the_shifts": "The blank only adds HfO₂ to HfO₂, which should shift nothing, yet its vacuum step lies 0.26 ± 0.05 V from that of the stack with no layer, for an unknown cause. So the zero of these shifts is unsure by about that much, and those from the blank were mostly more negative than the measured ones.", "threshold_shift_of_all_cells_V": {"mean": -0.511, "standard_error": 0.065, "cells": 123, "mean_from_the_stack_with_no_layer": -0.237}, "r2SCAN": {"vacuum_step_hafnia_less_silica_eV": -1.131, "slab_gap_eV": 2.168, "highest_filled_state_shares": {"O": 0.95, "Si": 0.0, "Hf": 0.05, "La": 0.0, "Sn": 0.0}, "lowest_empty_state_shares": {"O": 0.55, "Si": 0.06, "Hf": 0.02, "La": 0.02, "Sn": 0.35}, "threshold_shift_V": 0.041, "largest_force_left_eV_per_angstrom": 1.12, "dopants": {"La": {"effective_coordination_number": 5.57, "oxygen_bond_angstrom": 2.453, "share_of_its_oxygens_on_Si": 0.23, "share_of_its_oxygens_on_Hf": 0.77}, "Sn": {"effective_coordination_number": 4.79, "oxygen_bond_angstrom": 2.05, "share_of_its_oxygens_on_Si": 0.4, "share_of_its_oxygens_on_Hf": 0.5}}, "Si_O_Si_bridges": 44, "oxygens_on_one_Si": 8, "O_O_bonds": 0}, "structure_from_the_learned_potentials": {"cell_angstrom": [10.5, 10.5, 30.0], "elements": "O O O Si O O Si Si O O O O O O Si O O Si Si O O O Si O O Si Si Si Si O O O Si Si O O O O O O O O O Si O Si O O O O O O Si Si Si O Si O Si O Si O O Si O Si Si O O O O O O O Hf Hf O O O Hf O O O Hf O Hf Hf O O O O Hf O Hf O O Hf O Hf O Hf O O Hf O Hf O O O O O O Hf O O O O Hf Hf Hf O O O O O Hf O Hf O O O Hf Hf Hf O O Hf O Hf O O O O O La O La O Sn La O O O O La O La Sn O La O O O O O", "tags": "010101000100110001111001111100000010100001110011001100111000000011110011212111122111122221111111211112222122122221112211222111121211211221221121111111111111111111111", "positions_angstrom": [[1.491, 1.993, 9.07], [2.315, 4.055, 10.605], [9.067, 2.102, 5.565], [6.13, 0.021, 12.837], [9.126, 8.83, 7.722], [3.956, 9.714, 16.175], [10.117, 4.784, 8.446], [3.852, 3.66, 6.734], [1.049, 8.034, 7.789], [9.696, 10.482, 14.675], [8.272, 7.332, 5.722], [5.706, 0.946, 8.292], [7.183, 2.077, 10.142], [0.265, 10.13, 9.313], [5.2, 6.271, 7.348], [8.322, 10.027, 5.527], [3.523, 3.583, 8.294], [0.908, 0.811, 10.22], [2.141, 3.821, 12.206], [0.501, 3.883, 12.45], [7.756, 7.47, 10.627], [2.605, 4.09, 5.821], [10.39, 8.672, 8.725], [2.277, 0.186, 10.942], [9.411, 5.965, 12.013], [7.145, 2.538, 11.716], [6.83, 8.779, 10.648], [9.73, 4.432, 11.586], [1.323, 4.971, 6.196], [8.034, 4.657, 5.918], [4.728, 7.453, 6.342], [4.507, 6.543, 8.796], [7.152, 0.854, 9.043], [3.943, 8.838, 6.638], [3.084, 7.789, 10.746], [4.949, 4.838, 6.644], [10.027, 4.541, 10.011], [9.481, 3.463, 7.742], [6.614, 1.457, 5.846], [8.233, 0.871, 7.824], [0.058, 4.29, 5.456], [7.507, 10.033, 9.889], [2.269, 5.445, 16.802], [4.037, 7.948, 9.486], [1.112, 4.947, 7.824], [1.286, 8.006, 6.176], [10.48, 1.305, 11.447], [3.911, 2.016, 10.179], [4.82, 10.1, 6.211], [6.773, 6.34, 7.609], [5.917, 3.309, 12.348], [10.224, 7.6, 9.929], [9.26, 3.594, 6.125], [5.319, 1.043, 6.701], [2.76, 2.938, 9.504], [2.847, 7.047, 18.676], [3.452, 1.162, 11.459], [9.29, 6.03, 7.807], [9.034, 8.709, 6.098], [0.013, 8.662, 5.448], [8.076, 6.075, 6.725], [2.578, 8.879, 5.788], [1.52, 6.485, 5.699], [8.101, 0.973, 6.201], [5.416, 8.624, 9.971], [4.231, 9.257, 14.635], [9.276, 7.429, 11.237], [9.595, 8.521, 12.333], [3.565, 8.89, 8.217], [4.25, 2.17, 6.305], [4.79, 0.545, 12.082], [8.566, 3.366, 11.986], [6.961, 5.475, 23.845], [2.439, 1.908, 19.893], [4.249, 5.712, 23.945], [8.061, 7.077, 17.563], [3.332, 1.958, 16.185], [6.16, 7.729, 17.532], [6.597, 10.445, 17.611], [4.366, 1.809, 23.985], [8.273, 0.36, 23.987], [10.006, 6.378, 18.252], [10.291, 3.661, 19.653], [2.801, 8.936, 19.689], [1.045, 1.828, 14.446], [7.03, 7.402, 23.159], [1.467, 3.668, 22.376], [5.327, 7.425, 24.378], [0.047, 3.592, 23.964], [1.428, 9.03, 18.155], [8.795, 2.725, 14.918], [3.82, 5.984, 20.256], [4.776, 7.929, 19.928], [0.286, 1.675, 19.635], [8.441, 1.337, 21.707], [2.442, 4.635, 20.718], [9.623, 9.182, 23.78], [10.453, 7.311, 20.623], [6.436, 3.925, 19.127], [0.988, 7.945, 15.646], [9.643, 9.091, 20.341], [8.089, 8.16, 24.552], [8.376, 6.285, 22.014], [9.239, 5.212, 23.539], [5.756, 2.059, 22.552], [4.414, 1.443, 20.252], [2.78, 2.219, 22.903], [4.959, 5.499, 22.13], [1.013, 10.163, 20.53], [2.395, 5.125, 23.382], [3.044, 0.101, 24.144], [8.548, 9.116, 22.07], [6.451, 3.981, 22.397], [7.643, 4.054, 20.806], [3.534, 10.199, 21.582], [6.151, 0.311, 20.46], [10.322, 6.872, 24.025], [4.238, 9.039, 23.614], [1.185, 7.107, 17.445], [6.102, 9.169, 19.172], [4.696, 3.759, 24.459], [5.557, 0.12, 24.105], [8.084, 3.399, 23.443], [8.004, 8.403, 19.377], [9.38, 0.318, 19.123], [9.383, 5.446, 20.137], [0.756, 1.714, 17.664], [9.45, 1.904, 23.322], [2.952, 4.74, 13.207], [0.271, 0.454, 23.932], [4.825, 5.127, 18.66], [5.011, 0.961, 16.889], [6.893, 0.219, 22.479], [9.92, 1.639, 13.553], [2.67, 7.467, 21.192], [2.942, 7.452, 23.84], [1.752, 0.323, 22.411], [4.914, 2.298, 18.418], [1.359, 6.93, 22.633], [5.864, 8.873, 22.212], [0.48, 1.935, 21.815], [0.06, 5.143, 21.97], [0.901, 8.898, 22.748], [4.13, 10.298, 18.836], [4.459, 3.195, 14.204], [7.315, 1.14, 12.657], [8.609, 0.682, 16.895], [5.185, 3.336, 20.646], [7.443, 3.859, 15.853], [4.484, 6.491, 16.566], [2.804, 2.293, 12.476], [7.611, 3.069, 17.687], [6.64, 9.134, 12.22], [5.616, 4.686, 15.591], [9.51, 8.045, 14.563], [2.938, 9.691, 13.75], [2.505, 3.397, 17.914], [2.51, 7.698, 12.762], [7.642, 5.614, 18.961], [1.599, 0.151, 15.926], [4.358, 7.663, 14.418], [8.15, 5.807, 15.964], [6.139, 2.04, 15.654], [8.824, 8.696, 16.633], [5.618, 10.142, 14.326]]}, "structure_after_r2SCAN": {"cell_angstrom": [10.5, 10.5, 30.0], "elements": "O O O Si O O Si Si O O O O O O Si O O Si Si O O O Si O O Si Si Si Si O O O Si Si O O O O O O O O O Si O Si O O O O O O Si Si Si O Si O Si O Si O O Si O Si Si O O O O O O O Hf Hf O O O Hf O O O Hf O Hf Hf O O O O Hf O Hf O O Hf O Hf O Hf O O Hf O Hf O O O O O O Hf O O O O Hf Hf Hf O O O O O Hf O Hf O O O Hf Hf Hf O O Hf O Hf O O O O O La O La O Sn La O O O O La O La Sn O La O O O O O", "tags": "010101000100110001111001111100000010100001110011001100111000000011110011212111122111122221111111211112222122122221112211222111121211211221221121111111111111111111111", "positions_angstrom": [[1.491, 1.993, 9.07], [2.268, 4.168, 10.442], [9.067, 2.102, 5.565], [6.184, 0.193, 12.817], [9.126, 8.83, 7.722], [4.272, 9.268, 15.937], [10.117, 4.784, 8.446], [3.852, 3.66, 6.734], [1.049, 8.034, 7.789], [9.673, 10.198, 14.524], [8.272, 7.332, 5.722], [5.706, 0.946, 8.292], [7.223, 2.1, 10.107], [0.384, 10.077, 9.345], [5.2, 6.271, 7.348], [8.322, 10.027, 5.527], [3.523, 3.583, 8.294], [0.941, 0.836, 10.184], [2.166, 4.134, 12.04], [0.579, 4.119, 12.419], [7.617, 7.467, 10.602], [2.605, 4.09, 5.821], [10.39, 8.672, 8.725], [2.257, 0.416, 11.132], [9.39, 6.094, 12.006], [7.221, 2.637, 11.65], [6.73, 8.808, 10.618], [9.75, 4.55, 11.586], [1.323, 4.971, 6.196], [8.034, 4.657, 5.918], [4.728, 7.453, 6.342], [4.507, 6.543, 8.796], [7.152, 0.854, 9.043], [3.943, 8.838, 6.638], [3.034, 7.61, 10.842], [4.949, 4.838, 6.644], [10.026, 4.621, 10.017], [9.481, 3.463, 7.742], [6.614, 1.457, 5.846], [8.233, 0.871, 7.824], [0.058, 4.29, 5.456], [7.465, 9.998, 9.833], [2.846, 5.21, 16.159], [3.967, 7.905, 9.51], [1.112, 4.947, 7.824], [1.286, 8.006, 6.176], [10.361, 1.349, 11.252], [3.904, 2.106, 10.23], [4.82, 10.1, 6.211], [6.773, 6.34, 7.609], [5.997, 3.424, 12.262], [10.154, 7.568, 9.875], [9.26, 3.594, 6.125], [5.319, 1.043, 6.701], [2.745, 2.954, 9.472], [3.116, 6.624, 18.245], [3.444, 1.413, 11.595], [9.29, 6.03, 7.807], [9.034, 8.709, 6.098], [0.013, 8.662, 5.448], [8.076, 6.075, 6.725], [2.578, 8.879, 5.788], [1.52, 6.485, 5.699], [8.101, 0.973, 6.201], [5.272, 8.664, 10.055], [4.594, 9.003, 14.394], [9.159, 7.497, 11.128], [9.469, 8.673, 12.14], [3.565, 8.89, 8.217], [4.25, 2.17, 6.305], [4.768, 0.867, 12.35], [8.604, 3.482, 11.94], [7.558, 5.152, 23.346], [2.96, 1.63, 19.444], [4.846, 5.389, 23.446], [8.779, 6.737, 17.2], [3.681, 1.724, 15.828], [7.018, 7.617, 16.847], [7.075, 10.263, 17.055], [4.963, 1.486, 23.486], [8.87, 0.037, 23.488], [10.723, 5.806, 17.79], [10.972, 3.325, 19.235], [3.32, 8.635, 19.099], [1.251, 1.31, 13.953], [7.628, 7.079, 22.66], [2.064, 3.345, 21.877], [5.925, 7.102, 23.879], [0.644, 3.269, 23.466], [2.065, 8.703, 17.466], [9.178, 2.534, 14.625], [4.383, 5.708, 19.872], [5.26, 7.644, 18.987], [0.812, 1.301, 19.264], [9.095, 0.985, 21.176], [3.017, 4.355, 20.173], [10.221, 8.859, 23.282], [11.027, 6.988, 20.101], [6.938, 3.654, 18.681], [1.694, 7.351, 14.507], [10.205, 8.757, 19.875], [8.687, 7.837, 24.053], [8.974, 5.962, 21.515], [9.837, 4.888, 23.04], [6.354, 1.735, 22.053], [4.956, 1.15, 19.808], [3.377, 1.895, 22.404], [5.557, 5.176, 21.632], [1.602, 9.81, 19.979], [2.992, 4.801, 22.883], [3.641, -0.222, 23.646], [9.146, 8.792, 21.571], [7.048, 3.657, 21.898], [8.239, 3.714, 20.292], [4.125, 9.938, 21.041], [6.725, 0.022, 19.944], [10.92, 6.548, 23.526], [4.836, 8.715, 23.116], [1.629, 6.819, 16.768], [6.708, 8.973, 18.591], [5.294, 3.436, 23.961], [6.154, -0.204, 23.606], [8.682, 3.076, 22.944], [8.547, 8.118, 18.906], [9.924, -0.024, 18.67], [9.997, 5.081, 19.694], [1.155, 1.51, 17.256], [10.048, 1.58, 22.823], [2.96, 5.314, 12.793], [0.869, 0.131, 23.433], [5.368, 4.914, 18.267], [5.39, 0.763, 16.465], [7.49, -0.104, 21.98], [9.997, 1.267, 13.304], [3.353, 7.245, 20.724], [3.54, 7.129, 23.342], [2.35, -0.001, 21.912], [5.463, 2.082, 17.98], [1.956, 6.606, 22.134], [6.461, 8.55, 21.713], [1.088, 1.604, 21.35], [0.68, 4.84, 21.475], [1.498, 8.575, 22.249], [4.648, 10.112, 18.346], [4.687, 3.35, 14.217], [7.411, 1.226, 12.57], [9.099, 0.706, 16.618], [5.734, 3.068, 20.203], [7.866, 3.766, 15.432], [5.041, 6.516, 16.536], [2.907, 2.724, 12.497], [8.13, 2.875, 17.208], [6.536, 9.286, 12.147], [6.141, 4.759, 15.361], [9.779, 7.72, 14.18], [3.319, 9.343, 13.423], [2.784, 3.354, 17.716], [2.985, 7.367, 12.888], [8.224, 5.325, 18.497], [1.997, -0.016, 15.635], [4.786, 7.412, 14.015], [8.783, 5.604, 15.457], [6.365, 2.071, 15.232], [10.248, 8.001, 16.466], [5.826, 10.114, 14.3]]}, "run_times": ["melt and quench of 2 cells with the learned potential PET-MAD, 64 runs (165 atoms): 2,073 to 5,273 s each on 4 vCPUs (AMD EPYC, Intel Xeon).", "r²SCAN relaxation, 128 runs (165 atoms): 131 to 2,076 s each on 16 vCPUs (AMD EPYC, Intel Xeon).", "HSE06 single point, 4 runs (165 atoms): 405 to 463 s each on 16 vCPUs (AMD EPYC)."]}